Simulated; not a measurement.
{"material": "monolayer MoSi₂N₄ on Rh(110)", "family": "contacts to monolayer semiconductors", "design": {"channel": "MoSi2N4", "contact": "Rh", "face": "(110)"}, "system": "monolayer MoSi₂N₄ on Rh(110)", "channel": "MoSi₂N₄", "contact": "Rh", "contact_structure": "fcc", "contact_face": "(110)", "method": "One unstrained sheet on a slab of the contact, relaxed in r²SCAN+rVV10 by our DFT code, with 0.1 eV of Gaussian smearing, from a structure that the learned potential PET-MAD had chosen and relaxed. The Fermi level and the electrostatic potential are from r²SCAN+rVV10 single points in our DFT code. The work of separation is from r²SCAN+rVV10 single points on the whole and its two parts, in our DFT code. The free sheet's HSE06 band edges, from our DFT code, with corrections for spin–orbit coupling and the k-mesh from r²SCAN+rVV10 in VASP 6.6.1 (our patched build), are placed by the electrostatic potential at the sheet's innermost atoms. The values are the cells' weighted mean. The sheet can shift the work function even of this contact's underside, so that is taken from a single point on each bare slab, with the contact's atoms left in place, in r²SCAN+rVV10 in our DFT code. The change in the vacuum level is counted from that bare underside too, so it includes any change that the sheet makes by moving the contact's top atoms.", "check_against_measurements": {"summary": "Against published spectra of 18 monolayers on clean conductors (such as those of Bruix et al.), hole barriers were 0.20 eV off (root mean square, and 0.64 at worst), and the change from one channel to another 0.13 eV off, while three monolayer transistors' electron barriers (Xing et al. and Liu et al.) were 0.16 to 0.63 eV under the calculated ones. The change from one contact to another is much less sure: in those spectra it was 0.23 eV off, no better than predicting no change (0.20), and in devices, mostly of thicker flakes that were calculated as one sheet, it was 0.34 eV off against 0.42, a gain that rests on one laboratory's series, with only 5 of 14 large calculated changes measured at half their size or more. One more measured contact gave no result, as its relaxation didn't settle. A later comparison, with one spectrum each of MoSSe, WSSe, PtTe₂, phosphorene, arsenene and PbI₂ (such as that of Sakano et al.), was worse: their hole barriers were 0.38 eV off (0.73 for phosphorene), and a change of channel 0.41 eV, against 0.73 for predicting none. Beyond those, only the dichalcogenides of Mo and W, PtSe₂, InSe and GaSe were compared. The other properties, the metallic compounds and most of the other contacts weren't.", "properties": {"electron barrier": {"bar": "missed, with an error of 0.23 eV in a change of contact in spectra, against 0.20 for predicting no change, though it met the bar in devices and, over all the spectra, for a change of channel", "least_change_taken_as_resolved": "0.45 eV"}, "hole barrier": {"bar": "missed, with an error of 0.23 eV in a change of contact in spectra, against 0.20 for predicting no change, though it met the bar in devices and, over all the spectra, for a change of channel", "least_change_taken_as_resolved": "0.45 eV"}}, "failed": {"a barrier's change between two contacts, against spectra": "an error in a change of 0.23 eV, against a bar of 0.40 and 0.20 for predicting no change, though it beat that against devices"}}, "limits": "This is an ideal, clean and static contact to an undoped sheet, unlike a metal that is evaporated straight onto one. The free sheet's edges are moved rigidly, which leaves out the contact's screening of the gap and the mixing of their states. Barriers read from transistors can be far lower. Only pure Fe, Co and Ni have spin, and no charge density wave is looked for, though a contact's free top layer can relax into one. A thin slab's work function and the change in its vacuum level swing with its thickness, and the sheet can settle differently on each slab. Here the two slabs' changes are 0.18 eV apart (3.8% of the work function).", "definitions": "The electron barrier is the sheet's conduction edge less the Fermi level, and the hole barrier the Fermi level less its valence edge. The spacing is between the two facing planes of atoms. Each element of the sheet's lower face counts as a plane of its own, and the spacing is to the mean height of whichever lies lower. The work of separation parts the two without letting either relax.", "free_sheet": {"structure": "MoSi₂N₄ type (α₁)", "lattice_A": [2.889, 2.889], "ionisation_energy_eV": 5.873, "electron_affinity_eV": 3.496}, "values": {"electron_barrier_eV": 0.204, "hole_barrier_eV": 2.173, "work_function_of_slab_underside_eV": 4.632, "vacuum_level_change_on_adding_sheet_eV": -0.933, "rigid_work_of_separation_J_per_m2": 0.873, "spacing_between_outer_planes_A": 2.265}, "cells": [{"contact_thickness": "6 planes", "contact_strains": [0.0092, -0.0112], "area_A2": 101.21, "weight": 0.5, "values": {"electron_barrier_eV": 0.169, "hole_barrier_eV": 2.208, "work_function_of_slab_underside_eV": 4.509, "vacuum_level_change_on_adding_sheet_eV": -0.844, "rigid_work_of_separation_J_per_m2": 0.925, "spacing_between_outer_planes_A": 2.262}, "largest_force_eV_per_A": 0.01, "structure_from_learned_potential": {"cell_A": [[-1.445, 7.507, 0.0], [-13.002, -2.502, 0.0], [0.0, 0.0, 29.809]], "symbols": ["Mo", "N", "Si", "N", "N", "Si", "N", "Mo", "N", "Si", "N", "N", "Si", "N", "Mo", "N", "Si", "N", "N", "Si", "N", "Mo", "N", "Si", "N", "N", "Si", "N", "Mo", "N", "Si", "N", "N", "Si", "N", "Mo", "N", "Si", "N", "N", "Si", "N", "Mo", "N", "Si", "N", "N", "Si", "N", "Mo", "N", "Si", "N", "N", "Si", "N", "Mo", "N", "Si", "N", "N", "Si", "N", "Mo", "N", "Si", "N", "N", "Si", "N", "Mo", "N", "Si", "N", "N", "Si", "N", "Mo", "N", "Si", "N", "N", "Si", "N", "Mo", "N", "Si", "N", "N", "Si", "N", "Mo", "N", "Si", "N", "N", "Si", "N", "Rh", "Rh", "Rh", "Rh", "Rh", "Rh", "Rh", "Rh", "Rh", "Rh", "Rh", "Rh", "Rh", "Rh", "Rh", "Rh", "Rh", "Rh", "Rh", "Rh", "Rh", "Rh", "Rh", "Rh", "Rh", "Rh", "Rh", "Rh", "Rh", "Rh", "Rh", "Rh", "Rh", "Rh", "Rh", "Rh", "Rh", "Rh", "Rh", "Rh", "Rh", "Rh", "Rh", "Rh", "Rh", "Rh", "Rh", "Rh", "Rh", "Rh", "Rh", "Rh", "Rh", "Rh", "Rh", "Rh", "Rh", "Rh", "Rh", "Rh"], "positions_A": [[-18.019, 3.966, 19.313], [-18.02, 5.632, 20.565], [-18.017, 5.631, 22.302], [-16.572, 4.798, 22.806], [-18.03, 5.635, 18.021], [-18.035, 5.632, 16.31], [-16.6, 4.786, 15.788], [-19.464, 6.462, 19.306], [-19.462, 8.131, 20.57], [-19.461, 8.132, 22.306], [-18.016, 7.299, 22.809], [-19.458, 8.124, 18.048], [-19.442, 8.142, 16.34], [-18.0, 7.313, 15.795], [-15.127, 3.966, 19.309], [-15.132, 5.632, 20.564], [-15.128, 5.631, 22.301], [-13.683, 4.797, 22.805], [-15.144, 5.632, 18.025], [-15.153, 5.643, 16.312], [-13.717, 4.793, 15.791], [-16.578, 6.464, 19.306], [-16.573, 8.133, 20.57], [-16.572, 8.132, 22.306], [-15.126, 7.299, 22.807], [-16.577, 8.132, 18.054], [-16.563, 8.145, 16.349], [-15.125, 7.321, 15.819], [-18.016, 8.968, 19.315], [-18.017, 10.638, 20.57], [-18.017, 10.635, 22.306], [-16.571, 9.802, 22.808], [-18.013, 10.646, 18.055], [-18.019, 10.627, 16.348], [-16.57, 9.806, 15.852], [-12.234, 3.96, 19.307], [-12.242, 5.629, 20.564], [-12.239, 5.63, 22.3], [-10.794, 4.795, 22.805], [-12.254, 5.622, 18.037], [-12.26, 5.634, 16.328], [-10.816, 4.796, 15.809], [-13.689, 6.463, 19.305], [-13.682, 8.132, 20.567], [-13.682, 8.132, 22.303], [-12.237, 7.298, 22.805], [-13.686, 8.137, 18.05], [-13.676, 8.134, 16.345], [-12.24, 7.3, 15.835], [-15.126, 8.968, 19.312], [-15.126, 10.637, 20.566], [-15.127, 10.635, 22.302], [-13.682, 9.801, 22.805], [-15.115, 10.64, 18.04], [-15.128, 10.632, 16.332], [-13.664, 9.8, 15.812], [-9.345, 3.958, 19.308], [-9.353, 5.628, 20.567], [-9.35, 5.629, 22.303], [-7.905, 4.795, 22.808], [-9.36, 5.627, 18.049], [-9.355, 5.614, 16.343], [-7.905, 4.791, 15.858], [-10.798, 6.461, 19.306], [-10.794, 8.13, 20.564], [-10.793, 8.131, 22.3], [-9.348, 7.298, 22.805], [-10.785, 8.133, 18.033], [-10.79, 8.118, 16.323], [-9.35, 7.272, 15.789], [-12.234, 8.965, 19.306], [-12.235, 10.633, 20.563], [-12.238, 10.633, 22.3], [-10.793, 9.8, 22.805], [-12.223, 10.632, 18.03], [-12.224, 10.634, 16.32], [-10.758, 9.795, 15.791], [-6.457, 3.96, 19.313], [-6.463, 5.631, 20.571], [-6.46, 5.63, 22.306], [-5.014, 4.796, 22.809], [-6.462, 5.638, 18.06], [-6.46, 5.614, 16.356], [-5.013, 4.798, 15.87], [-7.908, 6.463, 19.31], [-7.906, 8.131, 20.564], [-7.904, 8.132, 22.301], [-6.459, 7.299, 22.807], [-7.907, 8.131, 18.02], [-7.91, 8.118, 16.308], [-6.471, 7.274, 15.78], [-9.346, 8.962, 19.306], [-9.348, 10.632, 20.566], [-9.349, 10.633, 22.303], [-7.904, 9.8, 22.807], [-9.337, 10.623, 18.04], [-9.323, 10.637, 16.33], [-7.872, 9.799, 15.791], [-0.791, 3.646, 13.508], [0.145, -0.016, 13.53], [-3.407, 3.143, 13.534], [-2.487, -0.467, 13.531], [-6.052, 2.707, 13.534], [-5.123, -0.9, 13.533], [-8.676, 2.257, 13.524], [-7.73, -1.362, 13.526], [-11.254, 1.754, 13.501], [-10.25, -2.024, 13.522], [-12.786, 3.364, 12.229], [-12.057, -0.396, 12.231], [-2.385, 5.358, 12.248], [-1.653, 1.604, 12.223], [-4.985, 4.88, 12.25], [-4.26, 1.127, 12.221], [-7.587, 4.405, 12.25], [-6.869, 0.65, 12.22], [-10.18, 3.893, 12.23], [-9.472, 0.131, 12.232], [-10.401, -2.002, 10.956], [-11.124, 1.752, 10.956], [-13.002, -2.502, 10.956], [-13.724, 1.251, 10.956], [-2.6, -0.5, 10.956], [-3.323, 3.253, 10.956], [-5.201, -1.001, 10.956], [-5.923, 2.752, 10.956], [-7.801, -1.501, 10.956], [-8.523, 2.252, 10.956], [-9.462, 0.125, 9.548], [-10.185, 3.878, 9.548], [-12.063, -0.375, 9.548], [-12.785, 3.378, 9.548], [-1.661, 1.626, 9.548], [-2.384, 5.38, 9.548], [-4.262, 1.126, 9.548], [-4.984, 4.879, 9.548], [-6.862, 0.626, 9.548], [-7.584, 4.379, 9.548], [-8.523, 2.252, 8.199], [-7.801, -1.501, 8.199], [-11.124, 1.752, 8.199], [-10.401, -2.002, 8.199], [-0.722, 3.753, 8.199], [0.0, 0.0, 8.199], [-3.323, 3.253, 8.199], [-2.6, -0.5, 8.199], [-5.923, 2.752, 8.199], [-5.201, -1.001, 8.199], [-7.584, 4.379, 7.0], [-6.862, 0.626, 7.0], [-10.185, 3.878, 7.0], [-9.462, 0.125, 7.0], [-12.785, 3.378, 7.0], [-12.063, -0.375, 7.0], [-2.384, 5.38, 7.0], [-1.661, 1.626, 7.0], [-4.984, 4.879, 7.0], [-4.262, 1.126, 7.0]]}, "structure_after_dft": {"cell_A": [[-1.445, 7.507, 0.0], [-13.002, -2.502, 0.0], [0.0, 0.0, 29.809]], "symbols": ["Mo", "N", "Si", "N", "N", "Si", "N", "Mo", "N", "Si", "N", "N", "Si", "N", "Mo", "N", "Si", "N", "N", "Si", "N", "Mo", "N", "Si", "N", "N", "Si", "N", "Mo", "N", "Si", "N", "N", "Si", "N", "Mo", "N", "Si", "N", "N", "Si", "N", "Mo", "N", "Si", "N", "N", "Si", "N", "Mo", "N", "Si", "N", "N", "Si", "N", "Mo", "N", "Si", "N", "N", "Si", "N", "Mo", "N", "Si", "N", "N", "Si", "N", "Mo", "N", "Si", "N", "N", "Si", "N", "Mo", "N", "Si", "N", "N", "Si", "N", "Mo", "N", "Si", "N", "N", "Si", "N", "Mo", "N", "Si", "N", "N", "Si", "N", "Rh", "Rh", "Rh", "Rh", "Rh", "Rh", "Rh", "Rh", "Rh", "Rh", "Rh", "Rh", "Rh", "Rh", "Rh", "Rh", "Rh", "Rh", "Rh", "Rh", "Rh", "Rh", "Rh", "Rh", "Rh", "Rh", "Rh", "Rh", "Rh", "Rh", "Rh", "Rh", "Rh", "Rh", "Rh", "Rh", "Rh", "Rh", "Rh", "Rh", "Rh", "Rh", "Rh", "Rh", "Rh", "Rh", "Rh", "Rh", "Rh", "Rh", "Rh", "Rh", "Rh", "Rh", "Rh", "Rh", "Rh", "Rh", "Rh", "Rh"], "positions_A": [[-18.015, 3.961, 19.288], [-18.014, 5.629, 20.529], [-18.013, 5.626, 22.264], [-16.568, 4.793, 22.76], [-18.024, 5.631, 18.025], [-18.032, 5.633, 16.295], [-16.606, 4.786, 15.802], [-19.458, 6.46, 19.285], [-19.456, 8.127, 20.532], [-19.457, 8.127, 22.266], [-18.013, 7.293, 22.763], [-19.45, 8.121, 18.04], [-19.437, 8.139, 16.301], [-17.988, 7.31, 15.804], [-15.122, 3.964, 19.285], [-15.126, 5.629, 20.525], [-15.124, 5.627, 22.261], [-13.68, 4.793, 22.758], [-15.137, 5.629, 18.014], [-15.148, 5.644, 16.264], [-13.716, 4.784, 15.802], [-16.571, 6.461, 19.281], [-16.568, 8.127, 20.533], [-16.568, 8.128, 22.267], [-15.123, 7.293, 22.761], [-16.57, 8.131, 18.052], [-16.555, 8.147, 16.323], [-15.115, 7.331, 15.833], [-18.012, 8.965, 19.292], [-18.012, 10.635, 20.533], [-18.013, 10.631, 22.266], [-16.567, 9.797, 22.762], [-18.009, 10.642, 18.056], [-18.014, 10.63, 16.328], [-16.562, 9.812, 15.872], [-12.228, 3.957, 19.283], [-12.237, 5.624, 20.523], [-12.235, 5.625, 22.259], [-10.791, 4.79, 22.756], [-12.246, 5.617, 18.024], [-12.254, 5.631, 16.279], [-10.815, 4.782, 15.808], [-13.684, 6.458, 19.277], [-13.676, 8.125, 20.53], [-13.678, 8.127, 22.264], [-12.234, 7.291, 22.759], [-13.68, 8.135, 18.053], [-13.667, 8.133, 16.329], [-12.232, 7.309, 15.861], [-15.122, 8.965, 19.293], [-15.12, 10.635, 20.53], [-15.123, 10.63, 22.264], [-13.678, 9.795, 22.759], [-15.11, 10.634, 18.045], [-15.121, 10.632, 16.321], [-13.661, 9.798, 15.823], [-9.338, 3.953, 19.281], [-9.347, 5.621, 20.524], [-9.345, 5.623, 22.26], [-7.901, 4.79, 22.759], [-9.355, 5.619, 18.032], [-9.344, 5.599, 16.291], [-7.891, 4.773, 15.879], [-10.793, 6.454, 19.278], [-10.788, 8.121, 20.528], [-10.789, 8.125, 22.263], [-9.344, 7.29, 22.758], [-10.777, 8.127, 18.04], [-10.783, 8.113, 16.312], [-9.343, 7.271, 15.799], [-12.228, 8.96, 19.287], [-12.228, 10.629, 20.527], [-12.233, 10.628, 22.261], [-10.789, 9.793, 22.759], [-12.219, 10.625, 18.032], [-12.221, 10.629, 16.304], [-10.758, 9.786, 15.809], [-6.451, 3.956, 19.286], [-6.458, 5.625, 20.53], [-6.456, 5.625, 22.264], [-5.011, 4.791, 22.762], [-6.454, 5.633, 18.047], [-6.451, 5.609, 16.308], [-4.998, 4.796, 15.883], [-7.903, 6.455, 19.282], [-7.899, 8.123, 20.529], [-7.9, 8.126, 22.263], [-6.455, 7.293, 22.761], [-7.901, 8.125, 18.031], [-7.906, 8.113, 16.305], [-6.471, 7.28, 15.793], [-9.34, 8.957, 19.289], [-9.341, 10.627, 20.529], [-9.344, 10.628, 22.263], [-7.9, 9.794, 22.761], [-9.331, 10.614, 18.041], [-9.319, 10.625, 16.306], [-7.867, 9.785, 15.806], [-0.788, 3.676, 13.523], [0.117, -0.011, 13.584], [-3.387, 3.145, 13.566], [-2.515, -0.476, 13.566], [-6.026, 2.702, 13.576], [-5.144, -0.924, 13.57], [-8.665, 2.265, 13.571], [-7.754, -1.357, 13.57], [-11.265, 1.787, 13.54], [-10.257, -2.054, 13.579], [-12.793, 3.374, 12.282], [-12.055, -0.395, 12.307], [-2.389, 5.361, 12.314], [-1.653, 1.605, 12.289], [-4.986, 4.876, 12.332], [-4.263, 1.125, 12.278], [-7.584, 4.4, 12.331], [-6.87, 0.646, 12.277], [-10.178, 3.889, 12.278], [-9.477, 0.132, 12.304], [-10.401, -2.002, 11.002], [-11.124, 1.752, 11.002], [-13.002, -2.502, 11.002], [-13.724, 1.251, 11.002], [-2.6, -0.5, 11.002], [-3.323, 3.253, 11.002], [-5.201, -1.001, 11.002], [-5.923, 2.752, 11.002], [-7.801, -1.501, 11.002], [-8.523, 2.252, 11.002], [-9.462, 0.125, 9.63], [-10.185, 3.878, 9.63], [-12.063, -0.375, 9.63], [-12.785, 3.378, 9.63], [-1.661, 1.626, 9.63], [-2.384, 5.38, 9.63], [-4.262, 1.126, 9.63], [-4.984, 4.879, 9.63], [-6.862, 0.626, 9.63], [-7.584, 4.379, 9.63], [-8.523, 2.252, 8.28], [-7.801, -1.501, 8.28], [-11.124, 1.752, 8.28], [-10.401, -2.002, 8.28], [-0.722, 3.753, 8.28], [0.0, 0.0, 8.28], [-3.323, 3.253, 8.28], [-2.6, -0.5, 8.28], [-5.923, 2.752, 8.28], [-5.201, -1.001, 8.28], [-7.584, 4.379, 7.086], [-6.862, 0.626, 7.086], [-10.185, 3.878, 7.086], [-9.462, 0.125, 7.086], [-12.785, 3.378, 7.086], [-12.063, -0.375, 7.086], [-2.384, 5.38, 7.086], [-1.661, 1.626, 7.086], [-4.984, 4.879, 7.086], [-4.262, 1.126, 7.086]]}}, {"contact_thickness": "7 planes", "contact_strains": [0.0092, -0.0112], "area_A2": 101.21, "weight": 0.5, "values": {"electron_barrier_eV": 0.239, "hole_barrier_eV": 2.138, "work_function_of_slab_underside_eV": 4.755, "vacuum_level_change_on_adding_sheet_eV": -1.021, "rigid_work_of_separation_J_per_m2": 0.821, "spacing_between_outer_planes_A": 2.268}, "largest_force_eV_per_A": 0.01, "structure_from_learned_potential": {"cell_A": [[-1.445, 7.507, 0.0], [-13.002, -2.502, 0.0], [0.0, 0.0, 31.171]], "symbols": ["Mo", "N", "Si", "N", "N", "Si", "N", "Mo", "N", "Si", "N", "N", "Si", "N", "Mo", "N", "Si", "N", "N", "Si", "N", "Mo", "N", "Si", "N", "N", "Si", "N", "Mo", "N", "Si", "N", "N", "Si", "N", "Mo", "N", "Si", "N", "N", "Si", "N", "Mo", "N", "Si", "N", "N", "Si", "N", "Mo", "N", "Si", "N", "N", "Si", "N", "Mo", "N", "Si", "N", "N", "Si", "N", "Mo", "N", "Si", "N", "N", "Si", "N", "Mo", "N", "Si", "N", "N", "Si", "N", "Mo", "N", "Si", "N", "N", "Si", "N", "Mo", "N", "Si", "N", "N", "Si", "N", "Mo", "N", "Si", "N", "N", "Si", "N", "Rh", "Rh", "Rh", "Rh", "Rh", "Rh", "Rh", "Rh", "Rh", "Rh", "Rh", "Rh", "Rh", "Rh", "Rh", "Rh", "Rh", "Rh", "Rh", "Rh", "Rh", "Rh", "Rh", "Rh", "Rh", "Rh", "Rh", "Rh", "Rh", "Rh", "Rh", "Rh", "Rh", "Rh", "Rh", "Rh", "Rh", "Rh", "Rh", "Rh", "Rh", "Rh", "Rh", "Rh", "Rh", "Rh", "Rh", "Rh", "Rh", "Rh", "Rh", "Rh", "Rh", "Rh", "Rh", "Rh", "Rh", "Rh", "Rh", "Rh", "Rh", "Rh", "Rh", "Rh", "Rh", "Rh", "Rh", "Rh", "Rh", "Rh"], "positions_A": [[-11.513, 0.208, 20.669], [-11.521, 1.877, 21.926], [-11.519, 1.877, 23.662], [-10.074, 1.043, 24.166], [-11.533, 1.869, 19.397], [-11.536, 1.88, 17.685], [-10.091, 1.04, 17.175], [-12.968, 2.709, 20.667], [-12.962, 4.379, 21.929], [-12.962, 4.38, 23.665], [-11.517, 3.545, 24.167], [-12.965, 4.384, 19.413], [-12.955, 4.381, 17.706], [-11.519, 3.548, 17.197], [-8.623, 0.206, 20.669], [-8.632, 1.875, 21.928], [-8.629, 1.876, 23.664], [-7.184, 1.042, 24.169], [-8.638, 1.875, 19.41], [-8.632, 1.862, 17.702], [-7.182, 1.039, 17.221], [-10.077, 2.708, 20.667], [-10.073, 4.377, 21.925], [-10.073, 4.378, 23.662], [-8.628, 3.545, 24.166], [-10.065, 4.381, 19.396], [-10.069, 4.366, 17.685], [-8.63, 3.523, 17.153], [-11.513, 5.212, 20.669], [-11.514, 6.881, 21.926], [-11.517, 6.881, 23.662], [-10.073, 6.046, 24.166], [-11.501, 6.878, 19.394], [-11.502, 6.881, 17.685], [-10.037, 6.043, 17.153], [-5.736, 0.207, 20.674], [-5.741, 1.878, 21.933], [-5.74, 1.876, 23.668], [-4.294, 1.043, 24.171], [-5.74, 1.886, 19.422], [-5.738, 1.862, 17.717], [-4.291, 1.046, 17.234], [-7.187, 2.71, 20.671], [-7.185, 4.378, 21.925], [-7.184, 4.378, 23.662], [-5.739, 3.546, 24.168], [-7.185, 4.379, 19.382], [-7.188, 4.366, 17.67], [-5.75, 3.522, 17.14], [-8.625, 5.209, 20.668], [-8.627, 6.879, 21.928], [-8.629, 6.88, 23.664], [-7.184, 6.046, 24.168], [-8.616, 6.87, 19.402], [-8.602, 6.884, 17.692], [-7.15, 6.046, 17.152], [-2.849, 0.21, 20.677], [-2.85, 1.881, 21.933], [-2.85, 1.878, 23.668], [-1.404, 1.045, 24.171], [-2.845, 1.89, 19.419], [-2.852, 1.87, 17.712], [-1.403, 1.05, 17.217], [-4.296, 2.715, 20.676], [-4.298, 4.382, 21.927], [-4.295, 4.38, 23.664], [-2.85, 3.548, 24.169], [-4.306, 4.383, 19.383], [-4.311, 4.381, 17.672], [-2.877, 3.534, 17.148], [-5.741, 5.211, 20.668], [-5.74, 6.88, 21.931], [-5.739, 6.881, 23.667], [-4.294, 6.048, 24.17], [-5.735, 6.873, 19.41], [-5.718, 6.891, 17.701], [-4.276, 6.061, 17.157], [0.041, 0.211, 20.675], [0.042, 1.88, 21.929], [0.04, 1.878, 23.665], [1.485, 1.044, 24.168], [0.052, 1.884, 19.404], [0.04, 1.874, 17.697], [1.502, 1.044, 17.178], [-1.404, 2.716, 20.672], [-1.409, 4.382, 21.926], [-1.406, 4.381, 23.664], [0.039, 3.547, 24.167], [-1.421, 4.38, 19.387], [-1.429, 4.391, 17.673], [0.006, 3.541, 17.152], [-2.855, 5.213, 20.668], [-2.851, 6.883, 21.932], [-2.85, 6.882, 23.668], [-1.404, 6.049, 24.169], [-2.854, 6.881, 19.415], [-2.839, 6.894, 17.709], [-1.401, 6.068, 17.182], [-0.58, 3.736, 14.894], [-0.07, -0.1, 14.872], [-3.207, 3.282, 14.895], [-2.687, -0.6, 14.9], [-5.842, 2.846, 14.899], [-5.331, -1.039, 14.899], [-8.448, 2.375, 14.892], [-7.952, -1.491, 14.888], [-10.984, 1.749, 14.887], [-10.524, -2.011, 14.862], [-12.778, 3.354, 13.598], [-12.061, -0.391, 13.597], [-2.375, 5.357, 13.59], [-1.66, 1.601, 13.616], [-4.982, 4.882, 13.59], [-4.262, 1.126, 13.616], [-7.59, 4.403, 13.59], [-6.865, 0.654, 13.617], [-10.191, 3.885, 13.6], [-9.46, 0.145, 13.599], [-10.401, -2.002, 12.281], [-11.124, 1.752, 12.281], [-13.002, -2.502, 12.281], [-13.724, 1.251, 12.281], [-2.6, -0.5, 12.281], [-3.323, 3.253, 12.281], [-5.201, -1.001, 12.281], [-5.923, 2.752, 12.281], [-7.801, -1.501, 12.281], [-8.523, 2.252, 12.281], [-9.462, 0.125, 10.924], [-10.185, 3.878, 10.924], [-12.063, -0.375, 10.924], [-12.785, 3.378, 10.924], [-1.661, 1.626, 10.924], [-2.384, 5.38, 10.924], [-4.262, 1.126, 10.924], [-4.984, 4.879, 10.924], [-6.862, 0.626, 10.924], [-7.584, 4.379, 10.924], [-8.523, 2.252, 9.575], [-7.801, -1.501, 9.575], [-11.124, 1.752, 9.575], [-10.401, -2.002, 9.575], [-0.722, 3.753, 9.575], [0.0, 0.0, 9.575], [-3.323, 3.253, 9.575], [-2.6, -0.5, 9.575], [-5.923, 2.752, 9.575], [-5.201, -1.001, 9.575], [-7.584, 4.379, 8.222], [-6.862, 0.626, 8.222], [-10.185, 3.878, 8.222], [-9.462, 0.125, 8.222], [-12.785, 3.378, 8.222], [-12.063, -0.375, 8.222], [-2.384, 5.38, 8.222], [-1.661, 1.626, 8.222], [-4.984, 4.879, 8.222], [-4.262, 1.126, 8.222], [-5.201, -1.001, 7.0], [-5.923, 2.752, 7.0], [-7.801, -1.501, 7.0], [-8.523, 2.252, 7.0], [-10.401, -2.002, 7.0], [-11.124, 1.752, 7.0], [0.0, 0.0, 7.0], [-0.722, 3.753, 7.0], [-2.6, -0.5, 7.0], [-3.323, 3.253, 7.0]]}, "structure_after_dft": {"cell_A": [[-1.445, 7.507, 0.0], [-13.002, -2.502, 0.0], [0.0, 0.0, 31.171]], "symbols": ["Mo", "N", "Si", "N", "N", "Si", "N", "Mo", "N", "Si", "N", "N", "Si", "N", "Mo", "N", "Si", "N", "N", "Si", "N", "Mo", "N", "Si", "N", "N", "Si", "N", "Mo", "N", "Si", "N", "N", "Si", "N", "Mo", "N", "Si", "N", "N", "Si", "N", "Mo", "N", "Si", "N", "N", "Si", "N", "Mo", "N", "Si", "N", "N", "Si", "N", "Mo", "N", "Si", "N", "N", "Si", "N", "Mo", "N", "Si", "N", "N", "Si", "N", "Mo", "N", "Si", "N", "N", "Si", "N", "Mo", "N", "Si", "N", "N", "Si", "N", "Mo", "N", "Si", "N", "N", "Si", "N", "Mo", "N", "Si", "N", "N", "Si", "N", "Rh", "Rh", "Rh", "Rh", "Rh", "Rh", "Rh", "Rh", "Rh", "Rh", "Rh", "Rh", "Rh", "Rh", "Rh", "Rh", "Rh", "Rh", "Rh", "Rh", "Rh", "Rh", "Rh", "Rh", "Rh", "Rh", "Rh", "Rh", "Rh", "Rh", "Rh", "Rh", "Rh", "Rh", "Rh", "Rh", "Rh", "Rh", "Rh", "Rh", "Rh", "Rh", "Rh", "Rh", "Rh", "Rh", "Rh", "Rh", "Rh", "Rh", "Rh", "Rh", "Rh", "Rh", "Rh", "Rh", "Rh", "Rh", "Rh", "Rh", "Rh", "Rh", "Rh", "Rh", "Rh", "Rh", "Rh", "Rh", "Rh", "Rh"], "positions_A": [[-11.506, 0.208, 20.649], [-11.514, 1.875, 21.888], [-11.512, 1.875, 23.624], [-10.068, 1.04, 24.122], [-11.523, 1.866, 19.385], [-11.527, 1.878, 17.635], [-10.085, 1.027, 17.18], [-12.96, 2.707, 20.641], [-12.954, 4.374, 21.896], [-12.955, 4.376, 23.63], [-11.511, 3.541, 24.125], [-12.957, 4.385, 19.419], [-12.945, 4.383, 17.694], [-11.508, 3.561, 17.222], [-8.615, 0.204, 20.647], [-8.624, 1.872, 21.89], [-8.622, 1.874, 23.625], [-7.178, 1.04, 24.124], [-8.63, 1.871, 19.395], [-8.62, 1.854, 17.65], [-7.167, 1.024, 17.24], [-10.07, 2.704, 20.641], [-10.065, 4.371, 21.895], [-10.066, 4.375, 23.629], [-8.621, 3.541, 24.125], [-10.056, 4.38, 19.407], [-10.061, 4.366, 17.681], [-8.622, 3.531, 17.171], [-11.506, 5.21, 20.655], [-11.505, 6.88, 21.894], [-11.51, 6.878, 23.628], [-10.066, 6.043, 24.125], [-11.497, 6.873, 19.402], [-11.499, 6.878, 17.675], [-10.038, 6.038, 17.173], [-5.728, 0.207, 20.65], [-5.735, 1.875, 21.895], [-5.733, 1.875, 23.63], [-4.288, 1.041, 24.127], [-5.731, 1.884, 19.41], [-5.728, 1.861, 17.67], [-4.275, 1.046, 17.245], [-7.18, 2.706, 20.646], [-7.176, 4.374, 21.895], [-7.177, 4.376, 23.629], [-5.732, 3.543, 24.126], [-7.177, 4.377, 19.397], [-7.185, 4.366, 17.672], [-5.75, 3.534, 17.156], [-8.618, 5.208, 20.655], [-8.618, 6.878, 21.895], [-8.621, 6.878, 23.629], [-7.177, 6.044, 24.126], [-8.609, 6.864, 19.405], [-8.598, 6.877, 17.671], [-7.146, 6.037, 17.168], [-2.843, 0.21, 20.656], [-2.843, 1.88, 21.899], [-2.843, 1.876, 23.632], [-1.398, 1.042, 24.128], [-2.84, 1.888, 19.421], [-2.844, 1.875, 17.693], [-1.393, 1.057, 17.236], [-4.29, 2.713, 20.654], [-4.289, 4.381, 21.894], [-4.288, 4.378, 23.629], [-2.843, 3.545, 24.126], [-4.298, 4.382, 19.391], [-4.308, 4.385, 17.661], [-2.882, 3.538, 17.164], [-5.733, 5.212, 20.65], [-5.732, 6.879, 21.897], [-5.733, 6.879, 23.632], [-4.288, 6.046, 24.129], [-5.726, 6.872, 19.404], [-5.712, 6.891, 17.665], [-4.263, 6.059, 17.167], [0.047, 0.21, 20.658], [0.05, 1.88, 21.897], [0.047, 1.876, 23.63], [1.492, 1.041, 24.126], [0.058, 1.88, 19.413], [0.048, 1.876, 17.69], [1.506, 1.045, 17.194], [-1.397, 2.715, 20.652], [-1.401, 4.381, 21.891], [-1.399, 4.379, 23.627], [0.045, 3.545, 24.124], [-1.412, 4.378, 19.38], [-1.422, 4.393, 17.632], [0.01, 3.532, 17.164], [-2.846, 5.213, 20.646], [-2.844, 6.879, 21.898], [-2.844, 6.88, 23.633], [-1.399, 6.046, 24.127], [-2.845, 6.882, 19.414], [-2.829, 6.897, 17.684], [-1.389, 6.078, 17.198], [-0.61, 3.754, 14.948], [-0.067, -0.066, 14.88], [-3.235, 3.27, 14.924], [-2.667, -0.586, 14.923], [-5.86, 2.809, 14.931], [-5.306, -1.039, 14.937], [-8.464, 2.352, 14.929], [-7.941, -1.49, 14.932], [-10.999, 1.734, 14.942], [-10.532, -1.981, 14.889], [-12.776, 3.353, 13.66], [-12.068, -0.38, 13.631], [-2.376, 5.355, 13.638], [-1.664, 1.605, 13.665], [-4.987, 4.879, 13.63], [-4.264, 1.123, 13.679], [-7.594, 4.402, 13.63], [-6.864, 0.652, 13.68], [-10.194, 3.885, 13.656], [-9.46, 0.143, 13.634], [-10.401, -2.002, 12.32], [-11.124, 1.752, 12.32], [-13.002, -2.502, 12.32], [-13.724, 1.251, 12.32], [-2.6, -0.5, 12.32], [-3.323, 3.253, 12.32], [-5.201, -1.001, 12.32], [-5.923, 2.752, 12.32], [-7.801, -1.501, 12.32], [-8.523, 2.252, 12.32], [-9.462, 0.125, 10.98], [-10.185, 3.878, 10.98], [-12.063, -0.375, 10.98], [-12.785, 3.378, 10.98], [-1.661, 1.626, 10.98], [-2.384, 5.38, 10.98], [-4.262, 1.126, 10.98], [-4.984, 4.879, 10.98], [-6.862, 0.626, 10.98], [-7.584, 4.379, 10.98], [-8.523, 2.252, 9.643], [-7.801, -1.501, 9.643], [-11.124, 1.752, 9.643], [-10.401, -2.002, 9.643], [-0.722, 3.753, 9.643], [0.0, 0.0, 9.643], [-3.323, 3.253, 9.643], [-2.6, -0.5, 9.643], [-5.923, 2.752, 9.643], [-5.201, -1.001, 9.643], [-7.584, 4.379, 8.286], [-6.862, 0.626, 8.286], [-10.185, 3.878, 8.286], [-9.462, 0.125, 8.286], [-12.785, 3.378, 8.286], [-12.063, -0.375, 8.286], [-2.384, 5.38, 8.286], [-1.661, 1.626, 8.286], [-4.984, 4.879, 8.286], [-4.262, 1.126, 8.286], [-5.201, -1.001, 7.072], [-5.923, 2.752, 7.072], [-7.801, -1.501, 7.072], [-8.523, 2.252, 7.072], [-10.401, -2.002, 7.072], [-11.124, 1.752, 7.072], [0.0, 0.0, 7.072], [-0.722, 3.753, 7.072], [-2.6, -0.5, 7.072], [-3.323, 3.253, 7.072]]}}], "run_times": ["starting structure from the learned potential PET-MAD, 2 runs (158 to 168 atoms): 172 to 220 s each on 16 vCPUs (AMD EPYC).", "r²SCAN+rVV10 relaxation in our DFT code, 2 runs (158 to 168 atoms): 724 to 936 s each on 60 vCPUs (AMD EPYC).", "r²SCAN+rVV10 single point in our DFT code, 2 runs (158 to 168 atoms): 187 to 242 s each on 60 vCPUs (AMD EPYC).", "r²SCAN+rVV10 single points on the whole and its two parts in our DFT code, 2 runs (158 to 168 atoms): 239 to 305 s each on 60 vCPUs (AMD EPYC, Intel Xeon).", "single point in r²SCAN+rVV10, in our DFT code, 2 runs (60 to 70 atoms): 57 to 192 s each on 16 vCPUs (AMD EPYC, Intel Xeon)."]}